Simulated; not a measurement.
{"formula": "LaSe", "space_group": "Fm-3m", "property": "relaxed structure and ground state", "method": {"name": "PBE0", "program": "dft", "in_general": "The crystal is relaxed with density functional theory in a plane-wave PAW code, using PBE0, a hybrid functional with a quarter of exact exchange, with spin. DFT starts from a learned potential's guess (PET-MAD or PET-OMat) where that lies near the starting structure, and from the starting structure too where the guess goes far. A few collinear magnetic orders are tried wherever a moment survives, and the relaxation keeps the starting symmetry unless such an order lowers it. All this is at 0 K, for perfectly ordered crystals, without zero-point energy, spin–orbit coupling, a Hubbard U or long-range dispersion forces. Here r²SCAN relaxes each crystal first and searches its magnetic orders. PBE0 then relaxes it again on a coarser k-mesh, and its energy is corrected to the usual mesh by the change that r²SCAN shows between the two. In HSE06, where we tested it, that leaves an error of about 2 meV per atom in an insulator, and up to 20 in a metal. Where both functionals give a crystal no moments and a gap of over 0.15 eV, and r²SCAN shows that the coarser mesh displaces its structure, that is corrected in the same way."}, "notes": ["PBE0 began from r²SCAN's result, and ran on a coarser k-mesh. Its energy is corrected to the usual mesh by the change that r²SCAN shows between the two, which in a metal leaves it uncertain by 5 to 20 meV per atom."], "structure": {"cell": {"a": 6.076}, "sites": [["La", "4a", 0, 0, 0], ["Se", "4b", 0.5, 0.5, 0.5]], "relaxed_in": "PBE0", "starting_structure": "a measured one from the Crystallography Open Database", "before_relaxation": {"space_group": "Fm-3m", "cell": {"a": 6.044}, "sites": [["La", "4a", 0, 0, 0], ["Se", "4b", 0.5, 0.5, 0.5]]}}, "values": {"volume_Å3_per_atom": 28.04, "density_g_per_cm3": 6.45, "formation_energy_eV_per_atom": -2.21, "band_gap_eV": 0.0, "magnetic_order": "none"}, "measured": ["Measured at an unlisted temperature: a = 6.044 Å (Inorganic Materials (USSR) 5, 217, 1969; COD 1539378). The relaxed volume is 1.6% larger."], "notes_on_the_results": {"notes": ["Relaxed LaSe: space group Fm-3m, 2 atoms in the primitive cell, 28.04 Å³ per atom, 6.45 g/cm³", "Neighbours: La has 6 Se at 3.04 Å [LaSe₆ octahedron]. Se has 6 La at 3.04 Å.", "Formation energy: −2.210 eV per atom, from double hcp La (space group P6_3/mmc) and trigonal Se (space group P3_121).", "Magnetism: no moments. No lower state with moments came from a search in r²SCAN. PBE0 wasn't started with opposed spins, with which it often opens a gap in a salt whose d levels are partly filled. So such a state may lie lower.", "r²SCAN had relaxed the crystal to 28.46 Å³ per atom.", "Band gap (PBE0): none, so it is a metal."]}, "run_times": {"this_calculation": ["r²SCAN single point, 6 runs (2 atoms): from 2 s (9×9×9 k-mesh) to 5 s (1,024 k-points, spin-polarised, light settings) on 4 vCPUs, summing to 22 s.", "r²SCAN relaxation, 2 runs (2 atoms, 4 steps): 10 s (12×12×12 k-mesh) and 11 s (16×16×16 k-mesh) on 4 vCPUs.", "r²SCAN+U single point, 10 runs: from 3 s (2 atoms, 1,024 k-points, light settings) to 51 s (4 atoms, 512 k-points, spin-polarised, light settings) on 4 vCPUs (Intel Xeon), summing to 3.0 min.", "PBE0 relaxation (2 atoms, 9×9×9 k-mesh, 4 steps): 3.5 min on 16 vCPUs (Intel Xeon).", "Together these used 71 vCPU-minutes."]}}